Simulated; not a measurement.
{"formula": "BiScO3", "space_group": "R-3", "property": "band gap", "method": {"name": "HSE06, without phonons or spin–orbit coupling, but for the values that name the coupling", "program": "dft", "known_error": "In our tests on 56 compounds of Tl, Pb or Bi, HSE06 without spin–orbit coupling missed the measured gap by 0.5 eV on average, and was usually too wide."}, "notes": ["The change that spin–orbit coupling makes to the gap is from HSE06 made self-consistent with it.", "In our tests on 16 gaps under 4 eV, HSE06 with the coupling was 0.2 eV narrower than measured on average, and it can be 1 eV narrower in an ionic crystal.", "Coordinates of k are in the reciprocal axes of the conventional cell."], "values": {"band_gap_eV": 3.42, "gap_type": "direct", "valence_top_at": "zone-boundary point k = (0, 0, 1.5)", "conduction_bottom_at": "zone-boundary point k = (0, 0, 1.5)", "least_direct_gap_eV": 3.42, "band_gap_with_spin_orbit_eV": 3.13, "least_direct_gap_with_spin_orbit_eV": 3.13}, "structure": {"cell": {"a": 5.714, "c": 14.603}, "sites": [["Bi", "6c", 0, 0, 0.1378], ["Sc", "6c", 0, 0, 0.3538], ["O", "18f", 0.0296, 0.4152, 0.9178]], "relaxed_in": "r²SCAN", "starting_structure": "a calculated one from the Alexandria database"}, "ground_state": {"method": "r²SCAN", "program": "dft", "energy_above_hull_meV_per_atom": 93, "band_gap_eV": 2.78, "band_gap_with_spin_orbit_eV": 2.48, "magnetic_order": "none"}, "notes_on_the_results": {"notes": ["The remaining notes are on the crystal's structure and ground state.", "Another structure of this formula, one from the Materials Project in space group C2/c, lies 68 meV per atom below the crystal."]}, "run_times": {"this_property": ["HSE06 single point (10 atoms, 4×4×4 k-mesh): 10 s on 16 vCPUs (AMD EPYC).", "HSE06 single point with band energies (10 atoms, 3×3×3 k-mesh, bands at 1 k-point): 7 s on 16 vCPUs (AMD EPYC).", "HSE06+SOC single point with band energies (10 atoms, 3×3×3 k-mesh, bands at 1 k-point): 30 s on 16 vCPUs (AMD EPYC).", "Together these used 13 vCPU-minutes."]}}